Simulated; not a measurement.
{"formula": "LiCl", "space_group": "P6_3mc", "property": "band gap under pressure", "method": {"name": "r²SCAN, from cells of slightly less and more volume with the shape and atoms relaxed, at 0 K", "program": "dft", "known_error": "In our tests of r²SCAN on nine mostly stiff crystals without moments, the gap's dE/d ln V was on average 1.0 eV from the measured one and its dE/dP 7 meV per GPa, though a soft crystal's error per GPa can be many times that."}, "notes": ["The remaining notes are on the crystal's structure and ground state.", "The gap of a halide in r²SCAN is typically 25 to 35% too narrow, by our tests."], "values": {"gap_slope_with_pressure_meV_per_GPa": 140, "gap_slope_with_log_volume_eV": -3.67, "least_direct_gap_slope_with_log_volume_eV": -3.67, "hydrostatic_bulk_modulus_GPa": 26.3}, "measured": ["Measured on LiCl (rocksalt, Fm-3m): bulk modulus 29.8 GPa (293 K).", "Measured on LiCl (NaCl type, Fm-3m): bulk modulus 31.5 GPa (mean cation polyhedral modulus, equals crystal's by symmetry).", "Measured on LiCl (Fm-3m): bulk modulus 31.9 GPa (isothermal, static compression)."], "structure": {"cell": {"a": 3.895, "c": 6.227}, "sites": [["Li", "2b", "1/3", "2/3", 0], ["Cl", "2b", "1/3", "2/3", 0.3811]], "relaxed_in": "r²SCAN", "starting_structure": "a calculated one from the Materials Cloud three-dimensional crystals database, as copied in the data set Massive Atomic Diversity"}, "ground_state": {"method": "r²SCAN", "program": "dft", "energy_above_hull_meV_per_atom": 0, "band_gap_eV": 6.68, "magnetic_order": "none"}, "notes_on_the_results": {"notes": ["With 2% less and more volume (steps of 0.02 in ln V), and the shape and atoms relaxed, the pressure changes by +0.55 and −0.50 GPa, which is a bulk modulus of 26.3 GPa. Each 1% of volume changes a by 0.34% and c by 0.33%.", "The r²SCAN gap changes by +74 meV when squeezed and by −73 meV when stretched, so dE/d ln V is −3.67 eV and dE/dP is 139.7 meV per GPa.", "The gap stays direct, so the least direct gap has nearly the same slope."]}, "run_times": {"this_property": ["r²SCAN relaxation in a fixed cell, 5 runs (4 atoms, 600 k-points): from 8 s (1 step) to 14 s (3 steps) on 4 vCPUs (AMD EPYC), summing to 56 s.", "r²SCAN single point with band energies, 3 runs (4 atoms, 144 k-points, bands at 48 k-points): 6 to 7 s each on 4 vCPUs (AMD EPYC), summing to 19 s.", "Together these used 5.0 vCPU-minutes."]}}